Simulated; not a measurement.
{"formula": "Ti2RuPt", "space_group": "P4/mmm", "property": "orbital make-up of the electronic states", "method": {"name": "r²SCAN, with Löwdin's projections of the states", "program": "our DFT code", "known_error": "In our tests on 61 crystals, our DFT code and VASP agreed within 0.05 eV on a centre and 1 point on a share nine times in ten, but another choice of orbitals often changes a share by 10 to 60% of itself, and typically moves a centre by 0.1 eV, or by 0.3 for an early metal's d and 0.7 for a metal's p."}, "notes": ["Our DFT code projects the states on free atoms' orbitals, made orthogonal by Löwdin's method, and our own script averages over energy, so counts and shares are approximate.", "A shell's centre is the mean energy of the middle 80% of its filled states, over all its element's atoms, and its marks are the means around their 10% and 90% points. Its count includes its share of the bonds, so a formally empty shell has one too.", "Energies are from the Fermi level, and states are counted down to −12 eV, or −17 for Ti 3d. A shell may have gaps between its marks, so its centre is a mean and needn't be a level. Weight in a distant band can pull a mark far out, and the centre too.", "Densities of states are of both spins, and are converged to about 5%, except beside narrow peaks and in dips. Those at the Fermi level are averaged over about 0.1 eV, so beside a steep edge they take in its tail.", "The rest of the states lies in shells that aren't named, such as most elements' outer s, or in no orbital, as between the atoms. Most metals' empty p shells aren't projected on, so their neighbours' counts and shares take in part of that weight.", "These states are calculated without spin–orbit coupling, which would split Pt 5d."], "values": {"filled_shells": {"Ti 3d": {"electrons_per_atom": 2.8, "centre_eV": -2.85, "lower_mark_eV": -5.4, "upper_mark_eV": -0.3}, "Ru 4d": {"electrons_per_atom": 7.4, "centre_eV": -3.29, "lower_mark_eV": -5.0, "upper_mark_eV": -2.1}, "Pt 5d": {"electrons_per_atom": 8.9, "centre_eV": -4.52, "lower_mark_eV": -5.8, "upper_mark_eV": -2.3}}, "states_at_the_fermi_level_per_eV_per_atom": 1.02, "mean_states_per_eV_per_atom_in_ranges_from_the_fermi_level": {"−1.5 to 0 eV": 0.44, "−0.3 to 0 eV": 0.77, "0 to 0.3 eV": 1.34, "0 to 1.5 eV": 1.7}, "shares_at_the_fermi_level_percent": {"Ti 3d": 69, "Pt 5d": 12, "Ru 4d": 11, "the rest": 8}, "states_at_the_fermi_level_per_eV_per_atom_of_its_element": {"Ti 3d": 1.4, "Ru 4d": 0.45, "Pt 5d": 0.49}}, "structure": {"cell": {"a": 3.178, "c": 5.953}, "sites": [["Ti", "2g", 0, 0, 0.2443], ["Ru", "1c", 0.5, 0.5, 0], ["Pt", "1d", 0.5, 0.5, 0.5]], "relaxed_in": "r²SCAN", "starting_structure": "a calculated one from the Alexandria database"}, "ground_state": {"method": "r²SCAN", "program": "our DFT code", "energy_above_hull_meV_per_atom": 103, "magnetic_order": "none"}, "notes_on_the_results": {"notes": ["Within 1.5 eV of the Fermi level the density of states, per eV and atom and averaged over about 0.1 eV, is highest (2.06) at +1.15 eV. Within 1.5 eV of the Fermi level it is lowest (0.25) at −1.25 eV."]}, "run_times": {"this_property": ["Our DFT code, r²SCAN single point with density of states (4 atoms, 726 k-points, 4,851-point k-mesh for the density of states): 34 s on 4 vCPUs (Intel Xeon)."]}}